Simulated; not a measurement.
{"material": "amorphous Ge₃₅Te₆₅", "family": "selector and phase-change alloys", "design": {"base": "Te", "second": "Ge", "second_percent": 35, "third": null, "third_percent": 0, "fourth": null, "fourth_percent": 0}, "nominal_atomic_percent": {"Ge": 35.0, "Te": 65.0}, "method": "One cell of this glass, which learned potentials quenched from the melt and DFT then relaxed. One cell's values scatter about the glass's. The melts were cooled under a load, which was chosen to bring six trial glasses near their measured densities. So fast a quench leaves more disorder than a real glass has, and the composition may really crystallise or unmix. VASP then calculated the cells in r²SCAN+rVV10 at one k-point, without spin. A cell counts as relaxed if no force is over 0.15 eV/Å. A learned potential proposes how the ions follow a strain or a field, and directions in which it slides are pinned. That can leave one cell's modulus a fifth too high. The moduli are Voigt's averages, an upper bound. Neighbours are counted within 0.4 Å of the sum of their covalent radii but not across four-membered rings, and their means are over the atoms. The mean bond length averages each kind of bond's median. The formation energy is from the elements' crystals and molecules, whose runs had their own cutoff and k-meshes, with no correction. The electrons' responses are plain r²SCAN's. The spectrum is of independent electrons on a finer mesh, with the empty bands raised by HSE06's shift. Tauc's line is fitted where α is 100,000 to 400,000 per cm. The index is at 1550 nm, from that spectrum alone. The index leaves out the defects' absorption, below the Tauc gap or under 0.25 eV in r²SCAN. A nearly gapless cell's index can be a fifth from the others'.", "check_against_measurements": {"summary": "Against measurements on chalcogenide films and glasses, this method's mean error, and its root-mean-square error in a change, were: density 3% low and 4% (32 cases, and 1 with no value); Young's modulus 14% low and 20% (32 cases); index 7% high and 11% (18 cases); dielectric constant κ 4% high and 24% (8 cases, and 2 with no value); Tauc gap 22% low and 29% (27 cases). Over amorphous materials of all sorts, they were 1% high and 2% for 50 bond lengths, and 1% high and 13% for 53 coordination numbers. Between like materials the Tauc gap did no better than predicting no change. There were too few cases to judge dielectric constant κ. No formation energy or thermal conductivity was compared.", "properties": {"density": {"bar": "met", "least_change_taken_as_resolved": "10%"}, "Young's modulus": {"bar": "missed, with an error in a change of 20%, against a bar of 13% and 44% for predicting no change", "least_change_taken_as_resolved": "22%"}, "refractive index": {"bar": "missed, with an error in a change of 11%, against a bar of 3.5% and 22% for predicting no change", "least_change_taken_as_resolved": "13%"}, "mean bond length": {"bar": "missed, with an error in a change of 2.7% among films, against a bar of 2% and 22% for predicting no change", "least_change_taken_as_resolved": "4%"}, "mean coordination number": {"bar": "missed, with an error in a change of 13% (15% among films), against a bar of 10% and 69% for predicting no change", "least_change_taken_as_resolved": "17%"}}, "failed": {"Tauc gap, between like materials": "an error in a change of 29%, against a bar of 9% and 24% for predicting no change"}}, "atoms_in_the_cell": {"Ge": 35, "Te": 65}, "density_g_per_cm3": 5.396, "youngs_modulus_gpa": 22.89, "mean_coordination": 2.76, "mean_bond_length_angstrom": 2.702, "formation_energy_ev_per_atom": 0.068, "bulk_modulus_gpa": 17.862, "shear_modulus_gpa": 8.897, "failures": [], "structure_from_the_learned_potential": {"cubic_cell_side_angstrom": 14.758, "positions_angstrom": {"Ge": [[4.715, 1.745, 8.561], [12.342, 6.706, 2.93], [2.201, 8.716, 12.709], [2.457, 4.363, 8.372], [14.373, 1.49, 7.642], [9.618, 0.707, 2.236], [10.112, 4.061, 3.804], [2.728, 1.29, 14.33], [10.23, 12.477, 10.67], [12.004, 1.128, 10.364], [2.008, 6.84, 10.659], [5.614, 11.022, 6.473], [4.496, 6.874, 2.534], [0.692, 9.983, 6.414], [7.308, 9.12, 2.152], [8.19, 5.623, 9.193], [12.709, 12.059, 11.336], [9.273, 7.898, 12.475], [13.506, 13.553, 5.262], [10.275, 7.107, 6.09], [5.802, 5.154, 10.269], [10.227, 4.79, 12.177], [5.68, 0.759, 12.032], [0.761, 8.119, 3.304], [7.936, 9.865, 8.078], [0.488, 0.993, 0.642], [7.996, 14.284, 14.063], [14.116, 5.47, 14.143], [12.119, 2.547, 0.996], [4.078, 0.131, 5.015], [4.292, 12.241, 13.569], [5.243, 8.771, 11.301], [3.717, 3.129, 2.283], [0.273, 14.056, 8.644], [3.76, 11.151, 2.465]], "Te": [[2.823, 13.628, 8.364], [3.896, 3.685, 14.499], [2.691, 7.875, 5.951], [2.147, 6.678, 1.43], [8.058, 13.381, 1.731], [1.712, 2.573, 6.611], [12.977, 11.569, 13.927], [2.873, 10.892, 7.677], [12.183, 0.138, 1.96], [6.73, 6.628, 1.269], [2.588, 4.167, 10.954], [14.268, 10.188, 10.306], [13.37, 3.097, 9.405], [6.262, 0.639, 6.644], [6.587, 13.031, 12.194], [0.957, 6.465, 8.072], [10.45, 13.975, 13.187], [1.751, 9.933, 0.373], [12.895, 4.097, 2.982], [11.434, 5.944, 14.237], [5.906, 10.882, 0.65], [7.637, 9.647, 11.14], [4.295, 4.847, 4.178], [10.296, 2.071, 12.106], [6.506, 12.983, 8.121], [13.795, 2.722, 13.757], [1.004, 12.37, 14.081], [6.849, 1.879, 14.067], [9.553, 3.088, 0.959], [7.071, 3.399, 4.446], [3.496, 10.729, 11.381], [4.465, 7.394, 13.325], [13.534, 8.364, 1.37], [12.097, 8.787, 6.895], [0.989, 13.799, 4.051], [9.918, 10.841, 13.686], [9.789, 7.075, 3.488], [13.313, 8.627, 12.436], [14.173, 14.317, 11.184], [4.756, 7.514, 9.128], [7.802, 5.567, 12.865], [5.336, 12.61, 4.314], [9.278, 1.511, 4.715], [13.641, 12.181, 7.515], [5.521, 1.264, 2.81], [1.289, 2.43, 2.778], [4.63, 9.0, 4.061], [10.622, 14.373, 8.821], [10.444, 6.662, 10.239], [8.392, 10.307, 5.252], [3.105, 0.398, 11.895], [6.848, 2.024, 10.126], [5.006, 4.315, 7.65], [3.999, 14.266, 1.065], [11.922, 11.978, 3.906], [9.708, 12.677, 5.453], [13.829, 6.741, 5.059], [14.126, 6.106, 11.455], [12.631, 1.199, 5.748], [0.858, 10.944, 3.892], [10.486, 10.003, 8.897], [9.197, 3.468, 8.051], [9.895, 9.549, 1.386], [11.228, 4.676, 6.527], [7.836, 7.264, 7.091]]}}, "structure_relaxed_by_dft": {"cubic_cell_side_angstrom": 14.94, "positions_angstrom": {"Ge": [[4.786, 1.766, 8.752], [12.597, 6.871, 3.05], [1.896, 9.262, 12.567], [2.531, 4.463, 8.602], [14.608, 1.455, 7.749], [9.871, 0.764, 2.183], [10.171, 4.156, 3.779], [2.735, 1.322, 14.547], [10.355, 12.631, 10.787], [12.187, 1.091, 10.438], [2.483, 7.168, 10.758], [5.651, 11.209, 6.583], [4.539, 6.879, 2.688], [0.579, 10.158, 6.543], [7.355, 9.007, 1.936], [8.487, 5.557, 9.217], [12.82, 12.184, 11.565], [9.74, 7.717, 12.62], [13.609, 13.739, 5.293], [10.481, 7.152, 6.141], [6.264, 5.116, 10.534], [10.706, 4.752, 12.032], [5.631, 0.839, 12.219], [0.739, 8.272, 3.278], [8.097, 9.956, 8.052], [0.48, 1.113, 0.629], [8.061, 14.596, 14.142], [14.557, 5.685, 14.321], [12.289, 2.726, 0.855], [4.046, 0.072, 5.132], [4.077, 12.201, 14.007], [5.283, 8.891, 11.862], [3.68, 3.102, 2.448], [0.212, 14.137, 8.75], [3.894, 11.138, 2.682]], "Te": [[2.731, 13.587, 8.615], [3.877, 3.718, 14.841], [2.859, 7.976, 6.193], [2.168, 6.626, 1.649], [8.287, 13.655, 1.628], [1.856, 2.571, 6.887], [12.888, 11.76, 14.182], [2.879, 10.801, 7.756], [12.472, 0.312, 1.853], [6.604, 6.539, 1.167], [2.604, 4.443, 11.217], [14.512, 10.396, 10.59], [13.563, 3.074, 9.492], [6.296, 0.622, 6.759], [6.492, 13.29, 12.503], [1.169, 6.653, 8.234], [10.513, 14.212, 13.227], [1.925, 10.414, 0.168], [12.944, 4.205, 2.948], [11.826, 6.047, 14.132], [5.947, 11.05, 0.747], [7.848, 9.527, 11.541], [4.343, 4.818, 4.392], [10.626, 2.053, 12.294], [6.45, 13.197, 8.274], [14.142, 2.922, 13.921], [0.382, 12.73, 0.063], [6.774, 1.956, 14.292], [9.666, 3.062, 0.826], [6.967, 3.419, 4.47], [3.798, 10.999, 11.462], [3.948, 7.598, 13.659], [13.714, 8.434, 1.369], [12.308, 8.82, 7.034], [0.943, 13.903, 4.111], [9.146, 11.075, 13.513], [10.088, 7.408, 3.54], [13.165, 8.506, 12.249], [14.233, 14.463, 11.345], [5.258, 7.643, 9.575], [8.238, 5.455, 12.896], [5.425, 12.769, 4.399], [9.443, 1.568, 4.645], [13.761, 12.279, 7.506], [5.48, 1.207, 2.946], [1.255, 2.334, 2.906], [4.91, 8.99, 4.22], [10.836, 14.477, 8.904], [10.739, 6.64, 10.122], [8.374, 10.509, 5.382], [3.022, 0.684, 12.009], [6.989, 1.946, 10.308], [5.078, 4.389, 7.912], [3.848, 14.401, 1.144], [11.862, 12.429, 3.794], [9.641, 12.962, 5.366], [14.137, 6.849, 5.155], [14.783, 6.253, 11.624], [12.873, 1.25, 5.828], [0.916, 11.04, 4.01], [10.61, 10.129, 8.971], [9.304, 3.433, 7.893], [9.68, 9.131, 0.446], [11.382, 4.647, 6.445], [8.038, 7.277, 7.157]]}}, "run_times": ["melt and quench on a learned NEP in LAMMPS, and an anneal on PET-MAD-S 1.6, 6 runs (100 atoms): 810 to 1,390 s each on 4 vCPUs (AMD EPYC, Intel Xeon).", "r²SCAN+rVV10 relaxation in VASP, 6 runs (100 atoms): 586 to 3,121 s each on 16 vCPUs (AMD EPYC, Intel Xeon).", "r²SCAN response to a field in VASP, 3 runs (100 atoms): 1,587 to 6,678 s each on 16 vCPUs (AMD EPYC, Intel Xeon).", "r²SCAN+rVV10 force constants in VASP, 3 runs (100 atoms): 569 to 1,177 s each on 16 vCPUs (AMD EPYC, Intel Xeon).", "r²SCAN+rVV10 elastic constants in VASP, 6 runs (100 atoms): 760 to 1,649 s each on 16 vCPUs (AMD EPYC, Intel Xeon).", "HSE06 levels in VASP, 4 runs (100 atoms): 173 to 236 s each on 16 vCPUs (AMD EPYC, Intel Xeon).", "r²SCAN optical spectrum in VASP, 4 runs (100 atoms): 423 to 481 s each on 16 vCPUs (AMD EPYC, Intel Xeon).", "r²SCAN response to a field in VASP, with no result: 64 s on 16 vCPUs (Intel Xeon)."]}